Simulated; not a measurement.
{"formula": "BN", "space_group": "F-43m", "property": "a dopant's or impurity's charge states, levels and formation energy", "of": {"defect": "interstitial K"}, "series": ["Guests between the atoms in BN (F-43m)", "K between the atoms in different crystals"], "results": {"r²SCAN": {"method": {"name": "r²SCAN supercell at one k-point, searched from several starting structures in PBEsol, with more supplied afterwards, corrected for its size, and set against HSE06's band edges, with the energies of the states that are stable or nearly so from a larger supercell of 280 atoms", "program": "VASP 6.6.1 for the supercells and the alignment of the band edges, and our DFT code for the host's permittivities, gap in HSE06 and competing phases, with our own scripts for the search, the relaxations and the size correction", "known_error": "As it's run here, against 10 measured levels of interstitials (all in Si or Ge), this method was 0.08 eV off on average, or 7% of the gap (18% at worst), where guessing mid-gap is 27% off. Any that it didn't find in the gap (2) count as at its edge. That passed our mark. The tests of the method as it's run here weren't blind: the calculation, and our rules for which values count, were refined after results on those cases had been seen, though nothing was fitted to them. Formation energies were checked only for 8 interstitial 3d metals in Si, and were 0.43 eV (16%) from measured ones on average, and mostly too low.", "formation_energies": "They are VASP's, all lowered by 0.06 eV, which is our DFT code's difference from it on single points at a charge of +1, each with its own elements. That is because VASP's PAW files here are lighter. At a charge of −2 the shifted energy still lies about 0.12 eV above our DFT code's."}, "values": {"host_band_gap_in_HSE06_eV": 5.79, "stable_charges": [3, 2, 1], "further_charges_may_be_stable": true, "transition_levels": [{"charges": "+3/+2", "above_valence_band_eV": 1.03, "below_conduction_band_eV": 4.76}, {"charges": "+2/+1", "above_valence_band_eV": 2.5, "below_conduction_band_eV": 3.29}], "formation_energy_with_fermi_level_at_valence_band_top_eV": {"+3": 16.64, "+2": 17.67, "+1": 20.18}, "formation_energy_with_fermi_level_in_mid_gap_eV": 23.07, "growth_for_these_energies": {"favours_the_defect": "most", "chemical_potentials_from_elements_at_0_K_eV": {"K": 0.0}, "in_equilibrium_with": ["elemental K"]}, "unpaired_electrons": {"+3": 0, "+2": 1, "+1": 0}}, "bader_charges": {"method": "Bader's partition of r²SCAN's density in our DFT code, on VASP's structures and spins, in units of e. They are usually much smaller than formal charges.", "doubt": "For this defect, or for many in silicon, our DFT code warned of the partition, or left some electrons in basins without a nucleus. So all these charges may be far off.", "by_the_cell's_charge": {"+3": {"guest": 0.73, "nearest_neighbours": [{"element": "N", "count": 2, "mean_charge": -1.66, "in_the_perfect_crystal": -2.26}]}, "+2": {"guest": 0.65, "nearest_neighbours": [{"element": "B", "count": 1, "mean_charge": 2.31, "in_the_perfect_crystal": 2.26}, {"element": "N", "count": 4, "mean_charge": -2.12, "in_the_perfect_crystal": -2.26}]}, "+1": {"guest": 0.35, "nearest_neighbours": [{"element": "B", "count": 1, "mean_charge": 2.12, "in_the_perfect_crystal": 2.26}, {"element": "N", "count": 1, "mean_charge": -1.93, "in_the_perfect_crystal": -2.26}]}, "−1": {"guest": 0.63, "nearest_neighbours": [{"element": "B", "count": 2, "mean_charge": 2.25, "in_the_perfect_crystal": 2.26}, {"element": "N", "count": 4, "mean_charge": -2.27, "in_the_perfect_crystal": -2.26}]}, "−2": {"guest": 0.62, "nearest_neighbours": [{"element": "B", "count": 3, "mean_charge": 2.25, "in_the_perfect_crystal": 2.26}, {"element": "N", "count": 4, "mean_charge": -2.27, "in_the_perfect_crystal": -2.26}]}}}, "second_code": {"method": "Our DFT code repeated the stable states in r²SCAN as single points on VASP's structures and spins, with its own PAW files and its own energies of the elements. It then searched each for a lower electronic state, with the spin free and the atoms held. The structures, the band edges, any change in a larger supercell and any hydrogen-like estimate are taken from the first calculation, so those aren't checked.", "levels_above_valence_band": {"(+3/+2)": {"VASP_eV": 1.03, "dft_eV": 1.04, "difference_as_percent_of_the_gap": 0.2}, "(+2/+1)": {"VASP_eV": 2.5, "dft_eV": 2.52, "difference_as_percent_of_the_gap": 0.3}}, "formation_energy_from_the_elements_in_mid_gap": {"VASP_eV": 23.14, "dft_eV": 23.07, "difference_as_percent": -0.3}, "search_by_charge": {"+3": "It found no state more than 0.05 eV lower.", "+2": "It found no state more than 0.05 eV lower.", "+1": "It found no state more than 0.05 eV lower.", "−1": "It found no state more than 0.05 eV lower.", "−2": "It found no state more than 0.05 eV lower."}}, "g0w0": {"method": "Our DFT code ran G₀W₀ from r²SCAN, without spin–orbit coupling, on the host's own cell, with a k-mesh of 6×6×6, and on the defect's closed shells, with the supercell's 128 sites and one k-point. A closed shell's quasiparticle gives the level with the atoms held, and our own code corrects that for the cell's size, taking its charge as a point. VASP's energy of the relaxation that follows is added where an electron leaves, and subtracted where one arrives. A level that takes several electrons at once is the mean of its steps. These levels weren't converged in the cell's size or checked against measurements, and a d or f level can depend strongly on the functional from which G₀W₀ starts.", "host's_gap_eV": 6.64, "levels": {"(+3/+2)": {"r²SCAN's_level_as_percent_of_HSE06's_gap": 18, "G₀W₀'s_level_above_its_valence_band_eV": 1.24, "as_percent_of_its_gap": 19, "steps": [{"from_charge": 3, "to_charge": 2, "G₀W₀'s_level_with_the_atoms_held_eV": 2.56, "r²SCAN's_relaxation_energy_in_the_first_supercell_eV": 0.91, "change_in_a_larger_supercell_eV": -0.41}]}, "(+2/+1)": {"r²SCAN's_level_as_percent_of_HSE06's_gap": 43, "G₀W₀'s_level_above_its_valence_band_eV": 2.79, "as_percent_of_its_gap": 42, "steps": [{"from_charge": 1, "to_charge": 2, "G₀W₀'s_level_with_the_atoms_held_eV": 1.25, "r²SCAN's_relaxation_energy_in_the_first_supercell_eV": 1.98, "doubt": "Relaxed from its copy nearest the initial structure, the final state lies 0.19 eV higher in this supercell, so the relaxation energy is unsure by at least that difference.", "change_in_a_larger_supercell_eV": -0.44}]}}}}, "HSE06": {"method": {"name": "HSE06 supercell at one k-point, with the atoms relaxed from where r²SCAN left them after a search in PBEsol, and from the structures that were supplied afterwards, and corrected for its size, with r²SCAN's changes of energy in a larger supercell of 280 atoms", "program": "Our DFT code, after the semilocal runs in VASP 6.6.1, with our own scripts for the search, the relaxations and the size correction", "known_error": "As it's run here, against 9 measured levels of interstitials (all in Si or Ge), this method was 0.13 eV off on average, or 12% of the gap (28% at worst), where guessing mid-gap is 26% off. Any that it didn't find in the gap (2) count as at its edge. That missed our pass mark, since it lacked over a fifth of the levels. It gave no value for 1 more. The tests of the method as it's run here weren't blind: the calculation, and our rules for which values count, were refined after results on those cases had been seen, though nothing was fitted to them."}, "values": {"host_band_gap_eV": 5.79, "stable_charges": [3, 2, 1], "further_charges_may_be_stable": true, "transition_levels": [{"charges": "+3/+2", "above_valence_band_eV": 0.75, "below_conduction_band_eV": 5.04}, {"charges": "+2/+1", "above_valence_band_eV": 2.24, "below_conduction_band_eV": 3.55}]}}, "DD-RSH-CAM": {"method": {"name": "DD-RSH-CAM supercell at one k-point, with the atoms relaxed from where r²SCAN left them after a search in PBEsol, and from the structures that were supplied afterwards, and corrected for its size, with r²SCAN's changes of energy in a larger supercell of 280 atoms", "program": "Our DFT code, after the semilocal runs in VASP 6.6.1, with our own scripts for the search, the relaxations and the size correction", "known_error": "As it's run here, against 9 measured levels of interstitials (all in Si or Ge), this method was 0.23 eV off on average, or 20% of the gap (54% at worst), and mostly too high, where guessing mid-gap is 26% off. Any that it didn't find in the gap (2) count as at its edge. That missed our pass mark, since it lacked over a fifth of the levels. It gave no value for 1 more. The tests of the method as it's run here weren't blind: the calculation, and our rules for which values count, were refined after results on those cases had been seen, though nothing was fitted to them."}, "values": {"host_band_gap_eV": 6.54, "stable_charges": [3, 2, 1], "further_charges_may_be_stable": true, "transition_levels": [{"charges": "+3/+2", "above_valence_band_eV": 1.13, "below_conduction_band_eV": 5.41}, {"charges": "+2/+1", "above_valence_band_eV": 2.81, "below_conduction_band_eV": 3.73}]}}}, "agreement": "The functionals r²SCAN, HSE06 and DD-RSH-CAM agree that this defect can turn positive (a donor level), and that it is stable at a charge of +3, +2 and +1. A level counts here however deep it is, and needn't dope the crystal. Further charges may be stable in each. Of the levels that can be compared, (+3/+2) differs most: r²SCAN, HSE06 and DD-RSH-CAM put it 18%, 13% and 17% of the way up their gaps, and differ by 5% of the gap. These results aren't independent: they share the structures that were supplied, the hybrids otherwise start from r²SCAN's structures and spins, or from each other's, and try no other charge, and r²SCAN takes HSE06's band edges.", "formation_energy_from_the_elements_in_mid_gap": {"about": "The guest comes from its element at 0 K, and any atom that it replaces returns to its own, so no compound limits their chemical potentials. The Fermi level is in the middle of HSE06's gap, and each method has its own lowest charge there. The elements have r²SCAN's structures and magnetic orders in each method, but for weak moments and moves worth under 0.05 eV, and any change that r²SCAN found in a larger supercell is added in each. Unless it's noted otherwise, the r²SCAN and rev-vdW-DF2 values are VASP's, shifted by our DFT code's difference from it on single points in r²SCAN. The HSE06 value comes from the same code and supercells as its levels, with no dispersion forces. The rev-vdW-DF2 value comes from single points in VASP on r²SCAN's structures and spins, at each charge within 0.5 eV of the lowest in r²SCAN. HSE06's and rev-vdW-DF2's formation energies haven't been checked against measurements.", "r²SCAN": {"program": "VASP, shifted towards our DFT code", "charge": 1, "energy_eV": 23.07}, "HSE06": {"no_value": "It isn't settled in this method."}, "rev-vdW-DF2": {"program": "VASP, shifted towards our DFT code", "charge": 1, "energy_eV": 22.3}, "agreement": {"on_the_sign": "they agree", "spread_eV": 0.77, "spread_as_percent_of_the_mean_size": 3}}, "explaining_quantities": {"about": "These are for the first supercell, and the charges that came out stable, except those whose energy is only an estimate. Each functional relaxes from the last one's structure, and stops once it's predicted to gain under 8 meV more (16 in r²SCAN, after its first step), so distances may be a few hundredths of an Å off its own minimum, or still the last one's. One k-point can split bonds that should be equal, by as much as 6% for a soft centre in a narrow gap, and so a splitting of that size doesn't show a real distortion. A guest's move off its site may be false too. Orbitals are Kohn–Sham ones at the supercell's one k-point, which misses the band edges, and count from that functional's own valence-band top with no correction for the cell's charge, so they aren't transition levels. The nearest atoms needn't all be bonded.", "host_band_edges_on_r²SCAN's_structure_with_the_mean_potentials_aligned": {"r²SCAN": {"valence_band_top_eV": 0.0, "conduction_band_bottom_eV": 4.98}, "HSE06": {"valence_band_top_eV": -0.7, "conduction_band_bottom_eV": 5.09}}, "host_static_permittivity_in_r²SCAN_principal_values": [6.9, 6.9, 6.9], "r²SCAN": {"moments_and_shares": "within VASP's atomic spheres", "by_charge": {"+3": {"nearest_atoms_Å": {"N": [1.78, 1.78, 2.22, 2.22]}, "largest_move_of_a_host_atom_Å": 1.68, "the_cell's_moment_μB": 0, "highest_filled_orbital": {"eV": -0.35, "percent_on_the_guest": 0}, "lowest_empty_orbital": {"eV": 2.36, "percent_on_the_guest": 24}}, "+2": {"nearest_atoms_Å": {"N": [1.87, 1.88, 2.16, 2.16], "B": [2.25, 2.33, 2.33, 2.34, 2.33]}, "largest_move_of_a_host_atom_Å": 1.72, "the_cell's_moment_μB": 1, "moment_on_the_guest_μB": 0.16, "highest_filled_orbital": {"eV": 1.81, "percent_on_the_guest": 22}, "lowest_empty_orbital": {"eV": 3.19, "percent_on_the_guest": 24}}, "+1": {"nearest_atoms_Å": {"B": [1.59], "N": [1.68, 2.11, 2.12]}, "largest_move_of_a_host_atom_Å": 0.89, "the_cell's_moment_μB": 0, "highest_filled_orbital": {"eV": 1.54, "percent_on_the_guest": 40}, "lowest_empty_orbital": {"eV": 4.86, "percent_on_the_guest": 6}}, "-1": {"is_settled": false, "nearest_atoms_Å": {"N": [2.02, 2.03, 2.04, 2.04], "B": [2.43, 2.46, 2.47]}, "largest_move_of_a_host_atom_Å": 2.64, "the_cell's_moment_μB": 0, "highest_filled_orbital": {"eV": 1.84, "percent_on_the_guest": 20}, "lowest_empty_orbital": {"eV": 4.63, "percent_on_the_guest": 3}}, "-2": {"is_settled": false, "nearest_atoms_Å": {"N": [2.03, 2.04, 2.05, 2.06], "B": [2.42, 2.42, 2.44]}, "largest_move_of_a_host_atom_Å": 2.62, "the_cell's_moment_μB": 1, "moment_on_the_guest_μB": 0.0, "highest_filled_orbital": {"eV": 2.85, "percent_on_the_guest": 0}, "lowest_empty_orbital": {"eV": 4.33, "percent_on_the_guest": 0}}}}, "HSE06": {"moments_and_shares": "Hirshfeld's and Voronoi's, in our DFT code", "by_charge": {"+3": {"nearest_atoms_Å": {"N": [1.75, 1.75, 2.23, 2.23]}, "largest_move_of_a_host_atom_Å": 1.67, "the_cell's_moment_μB": 0, "highest_filled_orbital": {"eV": -0.37, "percent_on_the_guest": 0}, "lowest_empty_orbital": {"eV": 3.49, "percent_on_the_guest": 19}}, "+2": {"nearest_atoms_Å": {"N": [1.87, 1.88, 2.16, 2.16], "B": [2.25, 2.33, 2.33, 2.33, 2.33]}, "largest_move_of_a_host_atom_Å": 1.72, "the_cell's_moment_μB": 1, "moment_on_the_guest_μB": 0.14, "highest_filled_orbital": {"eV": 1.69, "percent_on_the_guest": 13}, "lowest_empty_orbital": {"eV": 4.03, "percent_on_the_guest": 14}}, "+1": {"nearest_atoms_Å": {"B": [1.6], "N": [1.69, 2.12, 2.12]}, "largest_move_of_a_host_atom_Å": 0.89, "the_cell's_moment_μB": 0, "highest_filled_orbital": {"eV": 1.58, "percent_on_the_guest": 14}, "lowest_empty_orbital": {"eV": 5.73, "percent_on_the_guest": 2}}, "-1": {"is_settled": false, "nearest_atoms_Å": {"N": [2.03, 2.03, 2.05, 2.05], "B": [2.44, 2.46, 2.48]}, "largest_move_of_a_host_atom_Å": 2.64, "the_cell's_moment_μB": 0, "highest_filled_orbital": {"eV": 1.77, "percent_on_the_guest": 8}, "lowest_empty_orbital": {"eV": 5.46, "percent_on_the_guest": 1}}, "-2": {"is_settled": false, "nearest_atoms_Å": {"N": [2.04, 2.04, 2.06, 2.06], "B": [2.42, 2.43, 2.45]}, "largest_move_of_a_host_atom_Å": 2.62, "the_cell's_moment_μB": 1, "moment_on_the_guest_μB": 0.0, "highest_filled_orbital": {"eV": 2.88, "percent_on_the_guest": 0}, "lowest_empty_orbital": {"eV": 5.27, "percent_on_the_guest": 0}}, "-3": {"is_settled": false, "nearest_atoms_Å": {"N": [2.04, 2.05, 2.06, 2.06], "B": [2.42, 2.42, 2.46]}, "largest_move_of_a_host_atom_Å": 2.66, "the_cell's_moment_μB": 0, "highest_filled_orbital": {"eV": 4.32, "percent_on_the_guest": 0}, "lowest_empty_orbital": {"eV": 6.82, "percent_on_the_guest": 1}}}}, "DD-RSH-CAM": {"moments_and_shares": "Hirshfeld's and Voronoi's, in our DFT code", "by_charge": {"+3": {"nearest_atoms_Å": {"N": [1.76, 1.76, 2.22, 2.22]}, "largest_move_of_a_host_atom_Å": 1.67, "the_cell's_moment_μB": 0, "highest_filled_orbital": {"eV": -0.39, "percent_on_the_guest": 0}, "lowest_empty_orbital": {"eV": 4.38, "percent_on_the_guest": 19}}, "+2": {"nearest_atoms_Å": {"N": [1.87, 1.88, 2.16, 2.16], "B": [2.25, 2.33, 2.33, 2.33, 2.33]}, "largest_move_of_a_host_atom_Å": 1.72, "the_cell's_moment_μB": 1, "moment_on_the_guest_μB": 0.14, "highest_filled_orbital": {"eV": 1.52, "percent_on_the_guest": 13}, "lowest_empty_orbital": {"eV": 5.01, "percent_on_the_guest": 14}}, "+1": {"nearest_atoms_Å": {"B": [1.59], "N": [1.69, 2.12, 2.12]}, "largest_move_of_a_host_atom_Å": 0.88, "the_cell's_moment_μB": 0, "highest_filled_orbital": {"eV": 1.58, "percent_on_the_guest": 14}, "lowest_empty_orbital": {"eV": 6.58, "percent_on_the_guest": 2}}, "-1": {"is_settled": false, "nearest_atoms_Å": {"N": [2.03, 2.03, 2.05, 2.05], "B": [2.44, 2.47, 2.48]}, "largest_move_of_a_host_atom_Å": 2.64, "the_cell's_moment_μB": 0, "highest_filled_orbital": {"eV": 1.71, "percent_on_the_guest": 8}, "lowest_empty_orbital": {"eV": 6.31, "percent_on_the_guest": 1}}, "-2": {"is_settled": false, "nearest_atoms_Å": {"N": [2.04, 2.04, 2.06, 2.06], "B": [2.43, 2.43, 2.45]}, "largest_move_of_a_host_atom_Å": 2.62, "the_cell's_moment_μB": 1, "moment_on_the_guest_μB": 0.0, "highest_filled_orbital": {"eV": 2.86, "percent_on_the_guest": 0}, "lowest_empty_orbital": {"eV": 6.23, "percent_on_the_guest": 0}}, "-3": {"is_settled": false, "nearest_atoms_Å": {"N": [2.04, 2.05, 2.06, 2.06], "B": [2.42, 2.42, 2.46]}, "largest_move_of_a_host_atom_Å": 2.66, "the_cell's_moment_μB": 0, "highest_filled_orbital": {"eV": 4.37, "percent_on_the_guest": 0}, "lowest_empty_orbital": {"eV": 7.6, "percent_on_the_guest": 1}}}}}, "structure": {"host": {"relaxed_in": "r²SCAN", "relaxed_by": "our DFT code", "cell": {"a": 3.61}, "sites": [["B", "4a", 0, 0, 0], ["N", "4c", 0.25, 0.25, 0.25]], "starting_structure": "a measured one from the Crystallography Open Database"}, "defect_in_r²SCAN": {"supercell_vectors_Å": [[-7.219, 0.0, 7.219], [0.0, 7.219, 7.219], [-7.219, 7.219, 0.0]], "the_16_nearest_atoms_from_the_guest_by_charge_Å": {"+3": [["N", 1.22, 1.22, 0.44], ["N", -1.22, -1.22, 0.44], ["N", 0.96, -0.96, -1.75], ["N", -0.96, 0.96, -1.75], ["B", 0.05, 1.93, 1.23], ["B", 1.92, 0.05, 1.23], ["B", -1.93, -0.05, 1.23], ["B", -0.05, -1.93, 1.23], ["B", 0.0, 0.0, -2.33], ["N", -0.89, 0.89, 2.04], ["N", 0.89, -0.89, 2.04], ["B", 1.81, -1.82, -0.64], ["B", -1.82, 1.81, -0.64], ["B", 1.88, 1.88, -0.7], ["B", -1.88, -1.88, -0.7], ["N", -0.88, 2.7, 0.24]], "+2": [["N", 1.24, 1.24, 0.64], ["N", -1.25, -1.25, 0.64], ["N", 0.97, -0.98, -1.66], ["N", -0.98, 0.97, -1.66], ["B", 0.0, 0.0, -2.25], ["B", 1.89, 0.07, 1.36], ["B", 0.07, 1.89, 1.36], ["B", -1.9, -0.08, 1.36], ["B", -0.08, -1.9, 1.36], ["N", -0.89, 0.89, 2.18], ["N", 0.89, -0.89, 2.18], ["B", 1.81, -1.81, -0.51], ["B", -1.81, 1.81, -0.51], ["B", 1.87, 1.87, -0.51], ["B", -1.88, -1.88, -0.51], ["N", 2.69, -0.88, 0.37]], "+1": [["B", 0.92, -0.92, 0.92], ["N", -0.97, 0.98, -0.97], ["N", -0.43, -1.46, 1.46], ["N", 1.47, -1.46, -0.43], ["N", 1.47, 0.43, 1.47], ["B", -1.56, -0.3, -1.55], ["B", 0.3, 1.56, -1.55], ["B", -1.56, 1.56, 0.3], ["N", -0.5, -1.27, -2.28], ["B", -1.37, -2.23, 0.42], ["N", -2.28, -1.27, -0.5], ["B", 0.42, -2.23, -1.37], ["N", 1.27, 0.5, -2.28], ["N", -2.28, 0.51, 1.27], ["B", -1.37, -0.41, 2.24], ["B", 2.24, -0.41, -1.37]], "-1, not settled": [["N", 1.17, -1.27, -1.06], ["N", -1.28, 1.28, -0.92], ["N", 0.96, 1.25, 1.3], ["N", -1.25, -0.96, 1.3], ["B", 1.76, 0.07, -1.68], ["B", 1.8, -1.64, 0.36], ["B", -0.15, -1.77, -1.72], ["B", -0.2, 1.98, -1.62], ["B", -1.99, 0.22, -1.63], ["B", -1.97, -1.67, 0.25], ["B", 1.68, 1.97, 0.25], ["B", -0.2, -1.67, 2.03], ["B", 1.69, 0.23, 2.05], ["B", -0.11, 1.95, 1.99], ["B", -1.97, 1.97, 0.15], ["N", 0.77, 1.0, -2.5]], "-2, not settled": [["N", 1.25, -1.25, -1.0], ["N", -1.3, 1.3, -0.89], ["N", 0.94, 1.25, 1.33], ["N", -1.26, -0.94, 1.33], ["B", 1.76, 0.07, -1.66], ["B", -0.07, -1.76, -1.66], ["B", 1.69, -1.7, 0.47], ["B", -0.22, 1.99, -1.6], ["B", -1.99, 0.22, -1.6], ["B", 1.67, 1.97, 0.27], ["B", -1.97, -1.67, 0.27], ["B", 1.67, 0.23, 2.08], ["B", -0.23, -1.67, 2.08], ["N", 0.75, 1.02, -2.47], ["N", -1.02, -0.75, -2.47], ["B", -1.99, 1.99, 0.18]]}}}, "notes": {"on all the methods": ["Charges from +3 to −3 were calculated, in a supercell of 128 atoms whose images lie 10.2 Å apart. There, at one mean-value k-point, away from Γ, VASP relaxed 157 defect structures with PBEsol, and then, with r²SCAN, the best at each charge that the defect held. A relaxation stops, often at its first step in the second functional, once it is predicted to gain under 4 meV more in the first or 8 meV in the second (16 after its first step), and that gain is counted. One that runs out of steps may have up to 50 meV left. The size correction (after Kumagai and Oba) uses a static permittivity of 6.9. Of the structures in PBEsol, 120 began from random places, at charges of +1, 0, −1, −2 and −3, and three of these came to no usable end. An earlier best structure at each such charge was also relaxed further in PBEsol, towards a tolerance of 0.2 meV. Where PBEsol left other forms near the best there, the lowest few were relaxed in r²SCAN too. Last, nine in PBEsol began from the best structure of a nearby charge, which led to a lower state at a charge of −3. That stage, with its finds carried to nearby charges, lowered the first supercell's own state by 0.74 eV at +1, 0.55 eV at 0, 0.95 eV at −1, 0.77 eV at −2 and 0.94 eV at −3. After all that, six more structures were supplied, since other runs of ours suggested a lower state or a further stable charge. At +3, +2, 0, −1, −2 and −3 there were six that we had reached by relaxations, at this charge or others, from a starting structure with the guest in a host atom's place and that atom beside it. Each was relaxed in r²SCAN in the first supercell and, if it was sound there, in the larger one, which decides. That lowered r²SCAN's own state by 0.77 eV at 0, 2.12 eV at −1, 2.71 eV at −2 and 2.66 eV at −3. At +3 and +2 it gave the only state that the defect holds by itself in r²SCAN. This study's search in PBEsol hadn't reached +3 and +2. Each form that we had reached so was also tried in PBEsol at any nearby charge where it seemed promising, and only the best were supplied.", "But for what was supplied, only its likeliest places and some random ones were calculated, so a lower one may have been missed.", "A guest that takes a host atom's site, and leaves that atom between the others, can count as this defect too, but the search often misses such forms. The values aren't compared with those of the two as separate defects, which may cost less.", "At a charge of +1, 0, −1, −2 and −3 the larger supercell changed the energy by far more than is usual, so the two cells may have relaxed to different structures, and the energies and levels there are less sure.", "Only the nearest neighbours are listed, so longer bonds may be left out.", "Every value leaves out spin–orbit coupling, which in r²SCAN hardly changes the host's gap.", "The host was relaxed with its symmetry kept. On a coarser k-mesh that both codes took, VASP's gap with the supercell's PAW files differs from our DFT code's in HSE06 by −0.008 eV (−0.1%), and in DD-RSH-CAM by −0.005 eV (−0.1%).", "DD-RSH-CAM's share of exact exchange comes from the electronic permittivity in r²SCAN, and wasn't made self-consistent. Fitted to the screening in the random-phase approximation on r²SCAN's bands, its inverse range is 1.65 Å⁻¹.", "The search can still miss a lower structure. In 91 settled defects of a random sample, twelve further random starting structures at each charge that they held lowered the least energy at some Fermi level by over 0.1 eV in 11, in r²SCAN's first supercell. The median of those falls was 0.4 eV (17% of the gap), and the largest 1.9 eV. Counting unstable charges too, 27 of 424 states fell by over 0.1 eV. This record's search had one more round than was tested there, and how often that still misses a structure wasn't measured.", "To scale any error here, 0.1 eV is 1.7% of this crystal's gap in HSE06. The tests and other runs of ours that the methods' notes cite mostly used earlier builds of the programs."], "on r²SCAN": ["Aligned by the mean electrostatic potential, HSE06's valence-band top lies 0.70 eV below r²SCAN's, and its conduction-band bottom 0.11 eV above r²SCAN's, whose gap is 4.98 eV with the supercell's settings. Unless it is said below, a deep level stays put while those edges move, so its depth changes by that edge's shift.", "With r²SCAN, VASP also relaxed the states that are stable or nearly so in a larger supercell, of 280 atoms whose images lie 13.0 Å apart, and corrected them likewise. That changed their energies by −0.01 eV at +3, −0.42 eV at +2, −0.86 eV at +1, −0.86 eV at 0, −1.10 eV at −1, −1.23 eV at −2 and −1.47 eV at −3. The results include those changes, while the structures are the first cell's. Any other charge takes the change of the nearest one that was repeated. Counting from the valence-band top, the first cell alone gave (+3/+2) at 1.44 eV; (+2/+1) at 2.94 eV; (+1/−1) at 3.06 eV; (−1/−2) at 4.67 eV. Not all of that is settled. A still larger cell might move (+3/+2), (+2/+1), (+1/−1), (−1/−2) and the formation energy by up to as much again, either way.", "At a charge of +1, it has 1 B at 1.59 Å and 1 N at 1.68 Å, and one B atom has moved 0.9 Å away from it. At a charge of +2, with one unpaired electron and 77% of the atoms' spin on two N and one K, it has 4 N at 1.87 to 2.16 Å and 1 B at 2.25 Å, and one B atom has moved 1.7 Å away from it. At a charge of −1, it has 4 N at 2.03 Å and 2 B at 2.43 to 2.46 Å, and one B atom has moved 2.6 Å away from it. At a charge of +3, it has 2 N at 1.78 Å, and one B atom has moved 1.7 Å away from it. At a charge of −2, with one unpaired electron and 38% of the atoms' spin on one N, it has 4 N at 2.03 to 2.06 Å and 3 B at 2.43 Å, and one B atom has moved 2.6 Å away from it.", "The following capture's numbers are only for information, and aren't settled, since the energy of one of its two charges isn't. At a charge of 0 the defect can capture an electron from the conduction-band bottom, which frees 3.20 eV. The atoms then move, by 1.3 amu^½ Å in mass-weighted distance, and give 0.75 eV to phonons, so the emission peaks at 2.45 eV. That relaxation includes its change of +0.06 eV from the first supercell to the larger one in r²SCAN, since that cell changed the two charges' energies unequally. Of the first supercell's 0.69 eV, 0.16 eV is the correction for the cell's size, mostly for the ions' polarisation beyond it. The motion and its forces are only those within the cell. By the forces that set off that motion, the phonons' mean energy is 118 meV, and so the Huang–Rhys factor is 6.4. That makes the band 0.70 eV wide at half its height in the cold, and 0.71 eV at 300 K. The two states' parabolas cross 2.0 eV up, which is the classical barrier to capture without light. Any error in HSE06's gap passes into these energies. This capture is at the level (0/−1), 2.59 eV above the valence-band top and 3.20 eV below the conduction-band bottom. That isn't among the levels above, since the state at a charge of 0 misses being stable by 0.36 eV where it comes nearest. In that state, with one unpaired electron and 54% of the atoms' spin on one N, it has 4 N at 1.97 to 2.07 Å, and one B atom has moved 2.6 Å away from it.", "At a charge of −1 or −2 the defect has more electrons than its kind usually holds. The extra electrons may be trapped on the host's atoms beside it, and no run shows whether they would be lower if trapped far away. The study stops at a charge of +3, though the defect may have more electrons to lose. So a level may be missing, and the formation energy too high where the Fermi level is low.", "A charge more negative than 0 would be unusual for this defect, and isn't counted. Whether a charge more negative than +1 is stable isn't known, since that turns on an energy that this method can't give.", "These numbers aren't settled, and are only for information. With the Fermi level at the valence-band top, the formation energy came out at 23.48 eV at a charge of 0, 26.07 eV at −1, 30.62 eV at −2 and 36.54 eV at −3. Counted from the valence-band top, the runs put the level (+1/−1) at 2.95 eV and the level (−1/−2) at 4.54 eV.", "The size correction reaches 3.1 eV in the first supercell, so the energy at a charge of +3 and +2 is less sure. HSE06 often makes so wide a gap too narrow, by a few tenths of an eV or, in the widest, by over 2 eV, so levels may lie further from one edge or both than is given, and one just inside the true gap may be missed. The edges' error also passes into the formation energies of charged states, and of those with a shallow or localised carrier.", "The chemical potentials rest on energies at 0 K in r²SCAN, by our DFT code, of the elements, the host and any competing phases, each relaxed within its symmetry and searched for lower magnetic states in small cells. Those phases were picked from lists of known and predicted crystals by earlier calculations and learned potentials' estimates, so one may have been missed. Unmeasured cells that seem to be only the host with a little of the guest weren't counted.", "At a charge of +2, −1 and −2 it has in effect taken one B's site in the first supercell, so the atom without a site is the host's."], "on HSE06": ["Our DFT code then relaxed the perfect cell and eleven of the defect's structures in HSE06, on the same lattice. The perfect cell's atoms hardly moved. The valence-band top is the perfect cell's highest level, moved by HSE06's step from its k-point to the true top, and the gap of 5.8 eV is HSE06's by our DFT code.", "The study in r²SCAN has these doubts. A charge more negative than 0 would be unusual for this defect, and isn't counted. Whether a charge more negative than +1 is stable isn't known, since that turns on an energy that this method can't give. The hybrid started only from what was supplied, and from that study's structures, so a level beside a charge of −1 isn't settled here either.", "At each structure's end our DFT code searched for a lower electronic state, with the net spin free. The atoms were held in that search, so it can miss a state that is lower only once they have moved. For the states that count it found none more than 0.03 eV lower.", "Last, this hybrid relaxed the defect straight from each supplied structure. At +3, +2, 0, −1, −2 and −3 that gave the state that counts, whose gain on relaxing is from there.", "With r²SCAN, VASP also relaxed the states that are stable or nearly so in a larger supercell, of 280 atoms whose images lie 13.0 Å apart, and corrected them likewise. That changed their energies by −0.01 eV at +3, −0.42 eV at +2, −0.86 eV at +1, −0.86 eV at 0, −1.10 eV at −1, −1.23 eV at −2 and −1.47 eV at −3. HSE06 wasn't run in that cell, and its energies at those charges are given the same changes. A still larger cell might move a level by up to as much again, either way. Any other charge takes the change of the nearest one that was repeated.", "As the Fermi level rises through the gap, the defect's charge seems to go from +3 to +2, then +1, then −1, then −2, then −3. (+3/+2) lies 0.75 eV above the valence-band top and 5.04 eV below the conduction-band bottom. (+2/+1) lies 2.24 eV above the valence-band top and 3.55 eV below the conduction-band bottom. (+1/−1) isn't settled, and came out 2.78 eV above the valence-band top and 3.01 eV below the conduction-band bottom. It takes more than one electron at once (negative U), and there the charge 0 lies 0.43 eV higher. (−1/−2) isn't settled, and came out 4.52 eV above the valence-band top and 1.27 eV below the conduction-band bottom. (−2/−3) isn't settled, and came out 5.73 eV above the valence-band top and 0.06 eV below the conduction-band bottom.", "Counting from the valence-band top, the study from r²SCAN's energies, in the same gap, has (+3/+2) at 1.03 eV; (+2/+1) at 2.50 eV; (+1/−1) at 2.95 eV; (−1/−2) at 4.54 eV. Not all of that study's levels are settled.", "At a charge of +1, it has 1 B at 1.60 Å and 1 N at 1.69 Å, and one B atom has moved 0.9 Å away from it. At a charge of +2, with one unpaired electron and 76% of the atoms' spin on two N and one K, it has 4 N at 1.87 to 2.16 Å and 1 B at 2.25 Å, and one B atom has moved 1.7 Å away from it. At a charge of +3, it has 2 N at 1.75 Å, and one B atom has moved 1.7 Å away from it. At a charge of −1, it has 4 N at 2.04 Å and 2 B at 2.44 to 2.46 Å, and one B atom has moved 2.6 Å away from it. At a charge of −2, with one unpaired electron and 36% of the atoms' spin on one N, it has 4 N at 2.05 Å and 3 B at 2.43 Å, and one B atom has moved 2.6 Å away from it.", "The defect's own relaxation in HSE06 gained 0.01 eV at +3, 0.00 eV at +2, 0.01 eV at +1, 0.02 eV at 0, 0.01 eV at −1, 0.01 eV at −2 and 0.02 eV at −3.", "The following capture's numbers are only for information, and aren't settled, since one of its two states isn't counted as stable. At a charge of 0 the defect can capture a hole from the valence-band top, which frees 3.21 eV. The atoms then rearrange, by 10.0 amu^½ Å in mass-weighted distance, and give 2.98 eV to phonons, so the emission peaks at 0.23 eV. Of that relaxation, 0.10 eV is the correction for the cell's size, mostly for the ions' polarisation beyond it. The motion and its forces are only those within the cell. An atom moves by 1.5 Å or more, even to the nearest copy of the final structure. Any error in HSE06's gap passes into these energies. So this capture's relaxation may include a step from one well to another, which one pair of parabolas doesn't describe, and no phonon energy, Huang–Rhys factor, barrier or width is given. This capture is at the level (+1/0), 3.21 eV above the valence-band top and 2.58 eV below the conduction-band bottom. That isn't among the levels above, since the state at a charge of 0 misses being stable by 0.43 eV where it comes nearest. In that state, with one unpaired electron and 60% of the atoms' spin on one N, it has 4 N at 1.97 to 2.07 Å, and one B atom has moved 2.6 Å away from it.", "That near the conduction-band bottom, and at so high a charge, (−2/−3) may not lie in the gap at all, given the error of the correction for the cell's size. At a charge of −1 or −2 or −3 the defect has more electrons than its kind usually holds. The extra electrons may be trapped on the host's atoms beside it, and no run shows whether they would be lower if trapped far away. The study stops at a charge of +3, though the defect may have more electrons to lose. So a level may be missing where the Fermi level is low.", "HSE06 often makes so wide a gap too narrow, by a few tenths of an eV or, in the widest, by over 2 eV, so levels may lie further from one edge or both than is given, and one just inside the true gap may be missed.", "The search can miss holes that are trapped on separate anions, and the hybrid was given a further start for them only where its notes say so, on one choice of atoms. So a state with several holes may lie lower than any here, by some tenths of an eV or more, which would move or add levels on the valence band's side.", "At a charge of +2, −1, −2 and −3 it has in effect taken one B's site in the first supercell, so the atom without a site is the host's."], "on DD-RSH-CAM": ["Our DFT code then relaxed the perfect cell and eleven of the defect's structures in DD-RSH-CAM, on the same lattice. The perfect cell's atoms hardly moved. The valence-band top is the perfect cell's highest level, moved by DD-RSH-CAM's step from its k-point to the true top, and the gap of 6.5 eV is DD-RSH-CAM's by our DFT code. DD-RSH-CAM's share of exact exchange falls from 100% at short range to 22% at long range, which is the inverse of the crystal's electronic permittivity, and is half way between at 0.3 Å.", "The study in r²SCAN has these doubts. A charge more negative than 0 would be unusual for this defect, and isn't counted. Whether a charge more negative than +1 is stable isn't known, since that turns on an energy that this method can't give. The hybrid started only from what was supplied, and from that study's structures, so a level beside a charge of −1 isn't settled here either.", "At each structure's end our DFT code searched for a lower electronic state, with the net spin free. The atoms were held in that search, so it can miss a state that is lower only once they have moved. For the states that count it found none more than 0.03 eV lower.", "Last, this hybrid relaxed the defect straight from each supplied structure. At +3, +2, 0, −1, −2 and −3 that gave the state that counts, whose gain on relaxing is from there.", "With r²SCAN, VASP also relaxed the states that are stable or nearly so in a larger supercell, of 280 atoms whose images lie 13.0 Å apart, and corrected them likewise. That changed their energies by −0.01 eV at +3, −0.42 eV at +2, −0.86 eV at +1, −0.86 eV at 0, −1.10 eV at −1, −1.23 eV at −2 and −1.47 eV at −3. DD-RSH-CAM wasn't run in that cell, and its energies at those charges are given the same changes. A still larger cell might move a level by up to as much again, either way. Any other charge takes the change of the nearest one that was repeated.", "As the Fermi level rises through the gap, the defect's charge seems to go from +3 to +2, then +1, then −1, then −2, then −3. (+3/+2) lies 1.13 eV above the valence-band top and 5.41 eV below the conduction-band bottom. (+2/+1) lies 2.81 eV above the valence-band top and 3.73 eV below the conduction-band bottom. (+1/−1) isn't settled, and came out 3.17 eV above the valence-band top and 3.37 eV below the conduction-band bottom. It takes more than one electron at once (negative U), and there the charge 0 lies 0.27 eV higher. (−1/−2) isn't settled, and came out 5.00 eV above the valence-band top and 1.54 eV below the conduction-band bottom. (−2/−3) isn't settled, and came out 6.24 eV above the valence-band top and 0.30 eV below the conduction-band bottom.", "Counting from the valence-band top, the study from r²SCAN's energies, in HSE06's gap of 5.8 eV, has (+3/+2) at 1.03 eV; (+2/+1) at 2.50 eV; (+1/−1) at 2.95 eV; (−1/−2) at 4.54 eV. That puts (+3/+2) 4.76 eV, (+2/+1) 3.29 eV, (+1/−1) 2.84 eV and (−1/−2) 1.25 eV below HSE06's conduction-band bottom. Not all of that study's levels are settled.", "At a charge of +1, it has 1 B at 1.59 Å and 1 N at 1.69 Å, and one B atom has moved 0.9 Å away from it. At a charge of +2, with one unpaired electron and 78% of the atoms' spin on two N and one K, it has 4 N at 1.87 to 2.16 Å and 1 B at 2.25 Å, and one B atom has moved 1.7 Å away from it. At a charge of +3, it has 2 N at 1.76 Å, and one B atom has moved 1.7 Å away from it. At a charge of −1, it has 4 N at 2.04 Å and 2 B at 2.44 to 2.47 Å, and one B atom has moved 2.6 Å away from it. At a charge of −2, with one unpaired electron and 38% of the atoms' spin on one N, it has 4 N at 2.05 Å and 3 B at 2.43 Å, and one B atom has moved 2.6 Å away from it.", "The defect's own relaxation in DD-RSH-CAM gained 0.02 eV at +3, 0.01 eV at +2, 0.02 eV at +1, 0.03 eV at 0, 0.02 eV at −1, 0.02 eV at −2 and 0.02 eV at −3.", "The following capture's numbers are only for information, and aren't settled, since one of its two states isn't counted as stable. At a charge of 0 the defect can capture a hole from the valence-band top, which frees 3.44 eV. The atoms then rearrange, by 10.0 amu^½ Å in mass-weighted distance, and give 3.15 eV to phonons, so the emission peaks at 0.29 eV. Of that relaxation, 0.10 eV is the correction for the cell's size, mostly for the ions' polarisation beyond it. The motion and its forces are only those within the cell. An atom moves by 1.5 Å or more, even to the nearest copy of the final structure. Any error in DD-RSH-CAM's gap passes into these energies. So this capture's relaxation may include a step from one well to another, which one pair of parabolas doesn't describe, and no phonon energy, Huang–Rhys factor, barrier or width is given. This capture is at the level (+1/0), 3.44 eV above the valence-band top and 3.10 eV below the conduction-band bottom. That isn't among the levels above, since the state at a charge of 0 misses being stable by 0.27 eV where it comes nearest. In that state, with one unpaired electron and 63% of the atoms' spin on one N, it has 4 N at 1.97 to 2.07 Å, and one B atom has moved 2.6 Å away from it.", "That near the conduction-band bottom, and at so high a charge, (−2/−3) may not lie in the gap at all, given the error of the correction for the cell's size. At a charge of −1 or −2 or −3 the defect has more electrons than its kind usually holds. The extra electrons may be trapped on the host's atoms beside it, and no run shows whether they would be lower if trapped far away. The study stops at a charge of +3, though the defect may have more electrons to lose. So a level may be missing where the Fermi level is low.", "The search can miss holes that are trapped on separate anions, and the hybrid was given a further start for them only where its notes say so, on one choice of atoms. So a state with several holes may lie lower than any here, by some tenths of an eV or more, which would move or add levels on the valence band's side.", "At a charge of +2, −1, −2 and −3 it has in effect taken one B's site in the first supercell, so the atom without a site is the host's."]}, "run_times": ["HSE06 single point, with a search for lower states, in our DFT code (128 atoms): 215 s on 8 vCPUs (AMD EPYC).", "HSE06 relaxation, with a search for lower states, in our DFT code, 6 runs (128 to 129 atoms): 81 to 957 s each on 8 vCPUs (AMD EPYC, Intel Xeon).", "HSE06 band edges of the host in our DFT code (2 atoms): 5 s on 16 vCPUs (AMD EPYC).", "DD-RSH-CAM single point, with a search for lower states, in our DFT code (128 atoms): 271 s on 8 vCPUs (AMD EPYC).", "DD-RSH-CAM relaxation, with a search for lower states, in our DFT code, 6 runs (128 to 129 atoms): 178 to 2,033 s each on 8 vCPUs (AMD EPYC, Intel Xeon).", "DD-RSH-CAM band edges of the host in our DFT code (2 atoms): 8 s on 16 vCPUs (AMD EPYC).", "HSE06 relaxation, with a search for lower states, in our DFT code, 7 runs (129 atoms): 14 to 44 s each on one H100.", "HSE06 single point, with a search for lower states, in our DFT code (129 atoms): 11 s on one H100.", "DD-RSH-CAM relaxation, with a search for lower states, in our DFT code, 7 runs (129 atoms): 19 to 37 s each on one H100.", "DD-RSH-CAM single point, with a search for lower states, in our DFT code (129 atoms): 14 s on one H100.", "HSE06 single point of a reference in our DFT code (1 atoms): 30 s on 8 vCPUs (AMD EPYC).", "r²SCAN single point, with a search for lower states, in our DFT code, 6 runs (128 to 129 atoms): 38 to 126 s each on 8 vCPUs (AMD EPYC, AMD EPYC 9755).", "r²SCAN single point of a reference in our DFT code (1 atoms): 5 s on 8 vCPUs (AMD EPYC).", "G₀W₀ of the host in our DFT code (2 atoms): 7 s on 16 vCPUs (AMD EPYC).", "G₀W₀ of a doped supercell in our DFT code, 3 runs (129 atoms): 45 to 118 s each on 16 vCPUs (AMD EPYC, Intel Xeon)."]}